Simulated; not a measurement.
{"material": "Li2CdPb", "space_group": "Fm-3m (225)", "method": "Plane-wave PAW DFT in our DFT code, on a perfect, fully ordered crystal, which may really be disordered, or stable only at another pressure or temperature. The main method, r²SCAN, relaxed it at 0 K within its space group, and searched its primitive cell for a lower electronic or magnetic state. Its Fermi surface is in r²SCAN, PBEsol, LAK (the meta-GGA of Lebeda, Aschebrock and Kümmel), HSE06 and r²SCAN with spin–orbit coupling, all from that structure and any moments, with no further search. Spin–orbit coupling is left out unless it's named. The interpolated bands were cut into sheets at a row of energies, for a thermal mean at 295 K, and Chambers's formula was summed over the electrons' semiclassical orbits on them, without magnetic breakdown. Except in any section on phonons, the scattering isn't calculated. Every state is assumed to have either the same mean free path λ or the same relaxation time, whose size then cancels from the weak-field Hall coefficient.", "definitions": "The Hall tensor R is that of E = (R B) × J, and is negative for electrons. Its mean is a third of its trace. The Hall density is 1/|eR|, from that mean, and counts the carriers only for a single round pocket. ρλ is the resistivity times an equal path, and its mean is that of the mean conductivity. The Hall mobility is the size of the mean R over the mean resistivity, so in an anisotropic metal it mixes directions. It's left out where the anisotropy is extreme, or puts it above the mobility for every choice of axes. The ballistic conductance is per area of the named plane. x lies along a, y in the plane of a and b, and z at right angles to both.", "tests": "Our tests, as shares of a Hall tensor's largest component (or of 0.5e-10 m³/C, if that is more), for assumed scattering: in the main method, finer meshes and sheets moved about 4,000 metals' tensors at 0 K by a median 0.3%, about one in 100 by over 10%, and the worst by 56%. Our own sum over the triangles stands in for the orbits where the usual sheets failed, where ρλ differs over tenfold between directions, or where the tensors at 0 and 295 K lie very far apart. In PBEsol, VASP with BoltzTraP2 repeated 131 cells of up to 8 atoms within a median 2.5% for equal paths and 5% for equal times, though a tenth were over about 20% off, and the worst 73%. The finer settings moved the mean transverse magnetoresistance at 100 T nm by a median 0.3% of itself and up to 20%, where it's over 0.001%. HSE06's k-mesh is twice as coarse as the others', and neither it nor the phonons' meshes were tested.", "lab_check": "Our Hall coefficients missed their lab check, which was fixed beforehand for equal paths. In 15 nonmagnetic compounds at room temperature, two of them silicides and none an aluminide, the main method's differed from the measured ones by a median 59%, with one sign wrong, and 5 of 14 elements' signs were wrong too. For equal times the compounds' differed by 57%, with no sign wrong. With the phonons' own scattering they differed by 39%, with no sign wrong, in the 14 that gave a value. Most of the measurements are of films or were read off figures, and three doubtful ones were left out. Other studies of three of our worst misses, which we looked for only afterwards, differ from those used by up to tenfold and lie nearer to ours, so these figures may overstate our errors up to twofold.", "series": ["Crystals in Fm-3m with 1 Cd, 2 Li and 1 X in the primitive cell: Hall coefficients"], "doubts": ["Some of these results are doubtful; see the notes after them."], "with_the_phonons'_scattering": {"method": "The linearised Boltzmann equation was solved at 295 K, at each functional's own 0 K lattice and without spin–orbit coupling, with harmonic phonons and their couplings from density-functional perturbation theory. It leaves out thermal expansion, anharmonicity, defects and all other scattering. The mean free path is ρλ over the resistivity, averaged over three axes.", "doubts": ["Some of these results are doubtful; see the notes after them."], "by_method": {"r²SCAN": {"Hall_coefficient_1e-10_m3_C": 0.092, "resistivity_uohm_cm": 18.9, "mean_free_path_nm": 6.09, "Hall_mobility_cm2_V_s": 0.49, "cell_lengths_A": [6.799, 6.799, 6.799]}, "PBEsol": {"Hall_coefficient_1e-10_m3_C": 0.122, "resistivity_uohm_cm": 15.4, "mean_free_path_nm": 7.14, "Hall_mobility_cm2_V_s": 0.8, "cell_lengths_A": [6.736, 6.736, 6.736]}, "RPBE": {"Hall_coefficient_1e-10_m3_C": 0.244, "resistivity_uohm_cm": 19.0, "mean_free_path_nm": 5.98, "Hall_mobility_cm2_V_s": 1.3, "cell_lengths_A": [6.981, 6.981, 6.981]}}, "the_resistivity's_lab_check": "This method missed its lab check. At room temperature the main method differed from the measured phonon-limited resistivities of 10 compounds by a factor of 1.6 on average (7 too low). Studies of one compound can differ by 70%. It differed from 16 less certain values, most of which include defects' resistance, by a factor of 1.9 on average (15 too low).", "notes_on_the_results": {"doubts": ["In r²SCAN and PBEsol the program puts the Hall tensor's numerical error at over 5%."]}}, "Hall_coefficient_at_295_K_for_assumed_scattering_1e-10_m3_C": {"r²SCAN": {"equal_mean_free_paths": 0.827, "equal_relaxation_times": -0.318}, "PBEsol": {"equal_mean_free_paths": 0.629, "equal_relaxation_times": -0.126}, "LAK": {"equal_mean_free_paths": 1.07, "equal_relaxation_times": -0.462}, "HSE06": {"equal_mean_free_paths": 0.897, "equal_relaxation_times": -0.287}, "r²SCAN with spin–orbit coupling": {"equal_mean_free_paths": -1.78, "equal_relaxation_times": -2.19}}, "its_mean_for_equal_paths": {"sign": "The methods disagree on its sign.", "range_across_methods_1e-10_m3_C": 2.85, "as_percent_of_their_mean_size": 270.0, "equal_times_give_the_opposite_sign_in": ["r²SCAN", "PBEsol", "LAK", "HSE06"]}, "by_band_in_r²SCAN_for_equal_paths": {"about": "The bands near the Fermi level, upwards in energy, but for those with next to no part. Two that a screw axis sticks together on a face of the zone count as one.", "bands": [{"percent_of_the_conductivity": 14.0, "part_of_the_mean_Hall_coefficient_1e-10_m3_C": 2.04}, {"percent_of_the_conductivity": 44.9, "part_of_the_mean_Hall_coefficient_1e-10_m3_C": 0.731}, {"percent_of_the_conductivity": 41.1, "part_of_the_mean_Hall_coefficient_1e-10_m3_C": -1.94}]}, "magnetoresistance": {"about": "The rise of the resistivity in a field, in % and to no finer than 0.001, for equal paths. It depends only on the field times the path. A mean is over fields and currents along x, y and z. These values have no lab check.", "transverse_mean": {"r²SCAN": {"100 T nm": 1.2, "1000 T nm": 39.0}, "PBEsol": {"100 T nm": 1.2, "1000 T nm": 39.0}, "LAK": {"100 T nm": 1.4, "1000 T nm": 40.0}, "HSE06": {"100 T nm": 1.3, "1000 T nm": 40.0}, "r²SCAN with spin–orbit coupling": {"100 T nm": 0.47, "1000 T nm": 22.0}}, "longitudinal_mean": {"r²SCAN": {"100 T nm": 0.91, "1000 T nm": 19.0}, "PBEsol": {"100 T nm": 0.84, "1000 T nm": 19.0}, "LAK": {"100 T nm": 1.0, "1000 T nm": 19.0}, "HSE06": {"100 T nm": 0.95, "1000 T nm": 19.0}, "r²SCAN with spin–orbit coupling": {"100 T nm": 0.12, "1000 T nm": 5.7}}}, "Fermi_surface": {"r²SCAN": {"rho_lambda_1e-16_ohm_m2": 11.5, "mean_speed_1e5_m_s": 11.3, "ballistic_conductance_1e15_S_m2": {"(001)": 0.599, "(110)": 0.658, "(111)": 0.667}}, "PBEsol": {"rho_lambda_1e-16_ohm_m2": 11.0, "mean_speed_1e5_m_s": 10.9, "ballistic_conductance_1e15_S_m2": {"(001)": 0.627, "(110)": 0.687, "(111)": 0.697}}, "LAK": {"rho_lambda_1e-16_ohm_m2": 12.2, "mean_speed_1e5_m_s": 11.2, "ballistic_conductance_1e15_S_m2": {"(001)": 0.567, "(110)": 0.622, "(111)": 0.629}}, "HSE06": {"rho_lambda_1e-16_ohm_m2": 11.8, "mean_speed_1e5_m_s": 12.0, "ballistic_conductance_1e15_S_m2": {"(001)": 0.589, "(110)": 0.645, "(111)": 0.654}}, "r²SCAN with spin–orbit coupling": {"rho_lambda_1e-16_ohm_m2": 14.0, "mean_speed_1e5_m_s": 11.4, "ballistic_conductance_1e15_S_m2": {"(001)": 0.485, "(110)": 0.543, "(111)": 0.558}}}, "at_0_K": {"Hall_coefficient_1e-10_m3_C": {"r²SCAN": {"equal_mean_free_paths": 0.824, "equal_relaxation_times": -0.309}}, "largest_change_of_a_component_with_finer_meshes_and_sheets_in_r²SCAN": {"equal_mean_free_paths": {"1e-10_m3_C": 0.002, "percent_of_the_largest_component": 0.3}, "equal_relaxation_times": {"1e-10_m3_C": 0.003, "percent_of_the_largest_component": 0.9}}}, "copper_calculated_likewise": {"Hall_coefficient_at_295_K_1e-10_m3_C": {"with_the_phonons'_scattering": {"r²SCAN": -0.399, "PBEsol": -0.389, "RPBE": -0.477}, "equal_mean_free_paths": {"r²SCAN": -0.357, "PBEsol": -0.358, "LAK": -0.35, "HSE06": -0.375}, "equal_relaxation_times": {"r²SCAN": -0.452, "PBEsol": -0.453, "LAK": -0.444, "HSE06": -0.472}}, "transverse_magnetoresistance_at_100_T_nm_percent": {"r²SCAN": 0.027, "PBEsol": 0.027, "LAK": 0.027, "HSE06": 0.028}}, "structure_in_r²SCAN": {"conventional_cell": {"lengths_A": [6.7993, 6.7993, 6.7993], "angles_deg": [90.0, 90.0, 90.0]}, "primitive_vectors_A": [[0.0, 3.3996, 3.3996], [3.3996, 0.0, 3.3996], [3.3996, 3.3996, 0.0]], "fractional_sites": [["Li", 0.25, 0.25, 0.25], ["Li", 0.75, 0.75, 0.75], ["Cd", 0.0, 0.0, 0.0], ["Pb", 0.5, 0.5, 0.5]]}, "notes_on_the_results": {"doubts": ["The mean Hall coefficient's sign depends on the scattering: r²SCAN's for equal paths is the opposite of that for equal times, and so may be wrong.", "In r²SCAN its bands' parts of the mean Hall coefficient for equal paths nearly cancel, so unequal scattering could change even its sign."]}, "run_times": ["r²SCAN relaxation of the crystal, with a search for lower electronic states, in our DFT code (4 atoms): 14 s on 32 vCPUs (AMD EPYC).", "r²SCAN Fermi sheets at 295 K, with their orbits in a magnetic field, in our DFT code (4 atoms): 77 s on 16 vCPUs (AMD EPYC).", "r²SCAN Fermi sheets at 0 K, with their orbits in a magnetic field, in our DFT code, 2 runs (4 atoms): 17 to 36 s each on 16 vCPUs (AMD EPYC, Intel Xeon).", "PBEsol Fermi sheets at 295 K, with their orbits in a magnetic field, in our DFT code (4 atoms): 123 s on 16 vCPUs (Intel Xeon).", "LAK Fermi sheets at 295 K, with their orbits in a magnetic field, in our DFT code (4 atoms): 50 s on 16 vCPUs (AMD EPYC).", "HSE06 Fermi sheets at 295 K, with their orbits in a magnetic field, in our DFT code (4 atoms): 90 s on 16 vCPUs (AMD EPYC).", "r²SCAN with spin–orbit coupling Fermi sheets at 295 K, with their orbits in a magnetic field, in our DFT code (4 atoms): 46 s on 16 vCPUs (Intel Xeon).", "r²SCAN phonons and their Hall coefficient, in our DFT code (4 atoms): 401 s on 32 vCPUs (AMD EPYC).", "PBEsol relaxation of the crystal, with a search for lower electronic states, in our DFT code (4 atoms): 12 s on 32 vCPUs (AMD EPYC).", "PBEsol phonons and their Hall coefficient, in our DFT code (4 atoms): 547 s on 32 vCPUs (AMD EPYC 9755).", "RPBE relaxation of the crystal, with a search for lower electronic states, in our DFT code (4 atoms): 18 s on 32 vCPUs (AMD EPYC).", "RPBE phonons and their Hall coefficient, in our DFT code (4 atoms): 409 s on 32 vCPUs (AMD EPYC)."]}